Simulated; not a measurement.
{"formula": "VRu3Si2", "space_group": "P4/mmm", "property": "Mössbauer parameters", "of": {"nucleus": "99Ru"}, "method": {"name": "r²SCAN", "program": "dft", "known_error": "In our tests its isomer shifts missed 11 measured ones by 0.06 mm/s on average, of a range of 1.9."}, "notes": ["The parameters are for atoms at rest. Velocities are for the γ ray of 89.4 keV. The coupling is eQVzz, for the excited level's tabulated quadrupole moment Q of +231 mb (Stone, IAEA, INDC(NDS)-0833, 2021). A site's number counts its element's sites in the structure's order.", "The hyperfine field rests on the calculated magnetic order, leaves out its orbital and dipolar parts, which can be as large, and isn't given as a value. In our tests on two oxides, with parallel spins, it was 0.9 and 2.9 times the measured one.", "The isomer shift is against Ru metal, from the density at the nucleus by a straight line that is fitted to the measured shifts of 11 sites. Four of those are complex ions, which we calculated in salts of our own choice. We haven't compared this nucleus's calculated couplings with measured ones.", "The gradients are those of the magnetic state, whose order, uneven filling of the orbitals or slight distortion can give a site a gradient or an asymmetry that the structure's symmetry forbids.", "The remaining notes are on the crystal's structure and ground state.", "r²SCAN can give a metal moments that are too large, or that the real one lacks, and can choose the wrong order."], "caution": "The crystal's structure or ground state is in some doubt; see the notes after the results.", "values": {"sites": {"Ru1": {"isomer_shift_mm_per_s": -0.46, "quadrupole_coupling_mm_per_s": -0.16, "Vzz_1e21_V_per_m2": -2.07, "asymmetry": 0, "Vzz_axis": "along c", "contact_hyperfine_field_T": null}, "Ru2": {"isomer_shift_mm_per_s": -0.21, "quadrupole_coupling_mm_per_s": 0.02, "Vzz_1e21_V_per_m2": 0.28, "asymmetry": 0, "Vzz_axis": "along c", "contact_hyperfine_field_T": null}}, "mean_isomer_shift_mm_per_s": -0.29}, "structure": {"cell": {"a": 2.921, "c": 8.937}, "sites": [["V", "1a", 0, 0, 0], ["Ru", "1d", 0.5, 0.5, 0.5], ["Ru", "2h", 0.5, 0.5, 0.1785], ["Si", "2g", 0, 0, 0.335]], "relaxed_in": "r²SCAN", "starting_structure": "a calculated one from the Alexandria database"}, "ground_state": {"method": "r²SCAN", "program": "dft", "energy_above_hull_meV_per_atom": 63, "magnetic_order": "ferromagnetic", "kind_of_order_is_decided_in_this_method": false}, "notes_on_the_results": {"notes": ["At Ru1, a coarser mesh of k-points changes the quadrupole coupling by 0.01 mm/s.", "At Ru1 the calculation gives a contact hyperfine field of +0.5 T, counted as positive along the crystal's net spin moment.", "At Ru2 the calculation gives a contact hyperfine field of +1.0 T, counted as positive along the crystal's net spin moment.", "By Löwdin's projections, Ru1's d orbitals hold 7.58 electrons, and dxy + dx²−y² − (dxz + dyz)/2 − dz² is +0.02, with z along the axis of Vzz; Ru2's d orbitals hold 7.50 electrons, and dxy + dx²−y² − (dxz + dyz)/2 − dz² is −0.01, with z along the axis of Vzz. These counts move charge from anions to cations, so they compare only between sites with like neighbours, and to about 0.03 electron. A positive imbalance makes Vzz more positive, but uneven p orbitals, which aren't counted, often outweigh it.", "The remaining notes are on the crystal's structure and ground state.", "The magnetic order is undecided, since the lowest states are too close to rank with confidence."]}, "run_times": {"this_property": ["r²SCAN single point with electric field gradients, 2 runs (6 atoms, spin-polarised): 35 s (2,420 k-points) and 41 s (5,292 k-points) on 16 vCPUs (AMD EPYC).", "r²SCAN single point (6 atoms, 1,152 k-points, spin-polarised): 54 s on 4 vCPUs (AMD EPYC).", "Together these used 24 vCPU-minutes."]}}